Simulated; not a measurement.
{"formula": "Cd3ZnSe4", "space_group": "P-43m", "property": "point defect", "of": {"defect": "interstitial H"}, "method": {"name": "HSE06 supercell at one k-point, with the atoms held where r²SCAN+rVV10 left them after a search in PBEsol, and corrected for its size", "program": "VASP 6.6.1, with our DFT code for the band gap and the permittivities, and pydefect 0.10.1 for the correction", "known_error": "Hydrogen's levels were 0.09 eV from measured ones on average in eight semiconductors."}, "notes": ["Charges from +1 to −1 were calculated, in a supercell of 48 atoms whose images lie 10.4 Å apart. There, at one mean-value k-point, away from Γ, VASP relaxed ten defect structures with PBEsol, and then, with r²SCAN+rVV10, the best at each charge that the defect held. A relaxation stops, often at its first step in the second functional, once it is predicted to gain under 4 meV more in the first or 8 meV in the second, and that gain is counted. One that runs out of steps may have up to 50 meV left. The size correction (after Kumagai and Oba) uses a static permittivity of 9.8.", "Only its likeliest places were calculated, so a lower one may have been missed. Only the nearest neighbours are listed, so longer bonds may be left out.", "A shallow level's depth isn't the hybrid's own, since the model takes its mass and permittivity from the study in r²SCAN.", "The remaining notes are on the crystal's structure and ground state.", "The gap in r²SCAN+rVV10 is typically 20 to 30% too narrow, by our tests."], "structure": {"cell": {"a": 5.984}, "sites": [["Cd", "3c", 0, 0.5, 0.5], ["Zn", "1a", 0, 0, 0], ["Se", "4e", 0.2376, 0.2376, 0.2376]], "relaxed_in": "r²SCAN+rVV10", "starting_structure": "a calculated one from the Materials Project"}, "values": {"host_band_gap_eV": 1.7, "stable_charges": [1, 0], "transition_levels": [{"charges": "+1/0", "above_valence_band_eV": 1.68, "below_conduction_band_eV": 0.02, "kind": "shallow donor"}]}, "ground_state": {"method": "r²SCAN+rVV10", "program": "our DFT code", "energy_above_hull_meV_per_atom": 9, "magnetic_order": "none"}, "notes_on_the_results": {"notes": ["VASP then ran HSE06 on three of the defect's structures and on the perfect cell, with the atoms held. Those are the states that were stable in r²SCAN or might become so, and the hybrid hasn't tested any other charge. The valence-band top is the perfect cell's highest level, moved by r²SCAN's step from its k-point to the true top, and the gap of 1.7 eV is HSE06's by our DFT code.", "As the Fermi level rises through the gap, the defect's charge goes from +1 to 0. (+1/0) is shallow: no deeper state of its electron was found, and a hydrogen-like model with a calculated band mass of 0.12 free-electron masses binds it by roughly 0.016 eV. No negative state was found to be stable in the gap (though the crossing (+1/−1) lies only 0.02 eV inside the conduction band).", "Counting from the valence-band top, the study from r²SCAN+rVV10's energies, in the same gap, has (+1/−1) at 1.53 eV.", "At a charge of +1, it has 1 Se at 1.44 Å, and one Zn atom has moved 0.7 Å away from it."]}, "run_times": {"this_property": ["Our DFT code, r²SCAN single point, 2 runs (8 atoms): 8 s (54 k-points) and 8 s (256 k-points) on 4 vCPUs (AMD EPYC).", "Our DFT code, r²SCAN single point with band energies, 3 runs (8 atoms): from 5 s (5×5×5 k-mesh, bands at 4 k-points) to 9 s (54 k-points, bands at 19 k-points) on 4 vCPUs (AMD EPYC), summing to 21 s.", "Our DFT code, HSE06 single point (8 atoms, 5×5×5 k-mesh): 32 s on 16 vCPUs (AMD EPYC).", "Our DFT code, r²SCAN DFPT Γ-point phonons, permittivity and Born charges with their ground state (8 atoms, 108 k-points, 500-point k-mesh for the density and further k-points of its own for the field's response): 44 s on 16 vCPUs (AMD EPYC).", "pydefect, finite-size charge corrections, 15 runs: 2 to 4 s each on 4 vCPUs, summing to 37 s.", "Its runs, timed or not, include those on the perfect crystal, and the semilocal search for the defect's structures."]}}